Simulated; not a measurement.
{"formula": "LaGd2Mg3Pd2Au", "space_group": "Amm2", "property": "electric field gradients and quadrupole couplings", "method": {"name": "r²SCAN", "program": "our DFT code", "known_error": "These runs use our DFT code's usual PAW data, as the ground state did."}, "notes": ["The gradients are for atoms at rest. Vzz is the tensor's principal value of largest size. A coupling is the size of eQVzz/h, for the isotope's tabulated quadrupole moment Q (Stone, IAEA, INDC(NDS)-0833, 2021). A site's number counts its element's sites in the structure's order.", "Spin–orbit coupling is left out, which can move the gradients at and beside Gd and Au. In our tests it moved some heavy elements' by next to nothing, and Bi's in Bi₂Se₃ by over half.", "The gradient at Gd is less sure than the known error says: in our tests on three metals, Gd's was 0.4 to 1.6 times the measured one.", "The gradients are those of the magnetic state, whose order, uneven filling of the orbitals or slight distortion can give a site a gradient or an asymmetry that the structure's symmetry forbids. Where it makes a site's atoms differ, the largest is given. An NQR line leaves out the hyperfine field of that order, which would split it.", "The remaining notes are on the crystal's structure and ground state.", "r²SCAN can choose the wrong magnetic order in a metal."], "caution": "Some of these results are doubtful; see the notes after them.", "values": {"sites": {"La": {"Vzz_1e21_V_per_m2": 0.75, "asymmetry": 0.92, "isotope": "139La", "quadrupole_coupling_size_MHz": 3.75, "highest_NQR_line_MHz": 0.732}, "Gd": {"Vzz_1e21_V_per_m2": -4.29, "asymmetry": 0.41, "isotope": "155Gd", "quadrupole_coupling_size_MHz": 132, "highest_NQR_line_MHz": 67.7}, "Mg1": {"Vzz_1e21_V_per_m2": 0.25, "asymmetry": 0.17, "isotope": "25Mg", "quadrupole_coupling_size_MHz": 1.19, "highest_NQR_line_MHz": 0.355}, "Mg2": {"Vzz_1e21_V_per_m2": 0.52, "asymmetry": 0.84, "isotope": "25Mg", "quadrupole_coupling_size_MHz": 2.5, "highest_NQR_line_MHz": 0.678}, "Pd": {"Vzz_1e21_V_per_m2": 9.79, "asymmetry": 0.67, "isotope": "105Pd", "quadrupole_coupling_size_MHz": 156, "highest_NQR_line_MHz": 43.7}, "Au": {"Vzz_1e21_V_per_m2": 7.17, "asymmetry": 0.19, "Vzz_axis": "along a", "isotope": "197Au", "quadrupole_coupling_size_MHz": 94.9, "highest_NQR_line_MHz": 47.7}}}, "structure": {"cell": {"a": 4.106, "b": 13.125, "c": 7.677}, "sites": [["La", "2a", 0, 0, 0], ["Gd", "4d", 0, 0.2073, 0.3715], ["Mg", "2b", 0.5, 0, 0.3414], ["Mg", "4e", 0.5, 0.1244, 0.698], ["Pd", "4e", 0.5, 0.1684, 0.0802], ["Au", "2a", 0, 0, 0.5751]], "relaxed_in": "r²SCAN", "starting_structure": "a calculated one from the Open Quantum Materials Database"}, "ground_state": {"method": "r²SCAN", "program": "our DFT code", "energy_above_hull_meV_per_atom": 5, "magnetic_order": "antiferromagnetic"}, "notes_on_the_results": {"notes": ["By Löwdin's projections in our DFT code, Au's d orbitals hold 9.73 electrons, and dxy + dx²−y² − (dxz + dyz)/2 − dz² is −0.04, with z along the axis of Vzz. These counts move charge from anions to cations, so they compare only between sites with like neighbours, and to about 0.03 electron. A positive imbalance makes Vzz more positive, but uneven p orbitals, which aren't counted, often outweigh it.", "The gradient at Pd is what is left of large parts that cancel. In our repeats of gradients over 0.3 × 10²¹ V/m² that passed our other checks, our DFT code's and VASP's sizes differed by over a quarter at 3 of 36 sites of Pd.", "The gradient at Au is less sure than the known error says. Those of linear gold(I) were 11 to 38% too small, and those of square-planar gold(III) up to 1.9 mm/s off, most of all where the measured one is near zero.", "At La, Gd, Mg1, Mg2 and Pd, a coarser mesh of k-points may change the gradient by up to a quarter, or by 0.04 × 10²¹ V/m² where it is small.", "Where the asymmetry is near 1, Vzz's sign and axis say little."]}, "run_times": {"this_property": ["Our DFT code, r²SCAN single point with electric field gradients (18 atoms, 480 k-points, spin-polarised): 8.1 min on 16 vCPUs (Intel Xeon).", "Our DFT code, r²SCAN single point with electric field gradients on a coarser k-mesh as a check (18 atoms, 240 k-points, spin-polarised): 4.0 min on 16 vCPUs (Intel Xeon).", "Our DFT code, r²SCAN single point (18 atoms, 240 k-points, spin-polarised): 59 s on 16 vCPUs (AMD EPYC).", "Together these used 3.5 vCPU-hours."]}}